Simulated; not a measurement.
{"series": "Cl at the O vacancy of amorphous SiO₂ in a stack of amorphous SiO₂ on amorphous InGaZnO₄, by its depth at interface 1, amorphous InGaZnO₄ under amorphous SiO₂", "what_changes": "its depth, and with it the local bonds and strain, which differ from site to site", "about": "These values are gathered from the members' own records, and the series may have further members that aren't given here. A pair of members is compared in the methods that have both. The methods disagree on it if two put it in opposite orders, each by more than any stated margin, and it's otherwise too close to tell if one is within that margin. Signs are counted likewise. A percentage is null where the mean size is within the margin. Agreement between methods doesn't show that they're right.", "quantities": [{"quantity": "the binding energy against the free atoms or radicals, in eV, with the Fermi level at mid-gap in amorphous InGaZnO₄", "methods_and_checks": ["Plane-wave PAW DFT, with waves that fade out about a cutoff of 510 eV and end at 561, the one k-point (¼, ¼, ¼) and 0.01 eV of Gaussian smearing. The meta-GGA r²SCAN and the screened hybrid HSE06 each relaxed all the atoms, at a fixed lattice. The learned potential PET-MAD proposed the forms. Each defect is in its lowest held charge, and a group such as OH is whole unless a note says otherwise. A layer's band edges are calculated apart, in the same functional on a k-mesh, and lined up by the potential at its inner atoms. They are the bulk material's, and lack a thin layer's confinement, though a monolayer's are those of the lone sheet. A crystal's have r²SCAN's shift from spin–orbit coupling, which nothing else has, and a glass's lie in the tails of its bands. Against 10 measured activation energies of H₂'s reaction with dangling bonds and of the H's loss, with zero-point terms, HSE06 was 0.35 eV off on average (16% of their size). That missed our marks, but beat predicting no change between like cases. The others' mean misses were: HISS 0.36 eV (17%), r²SCAN 0.39 eV (18%). At the Si and Ge of a channel, its barriers counted from H₂ in the gas were on average 0.33 eV too low (21%), and its energies to free an H atom 0.48 eV too high (18%). Some of the measured barriers count from H₂ dissolved in the oxide, which could move that first error by 0.1 eV (6%) either way. Those are all in Si, SiGe, SiC or SiO₂, and no other material's, passivant's or step's energy was checked. r²SCAN's anharmonic X–H stretches were on average 2.6% from 12 measured ones, some of them on free surfaces. That failed our check, as it did no better between like cases than predicting no change. Against 10 measured levels of dangling bonds at Si and SiC under SiO₂, HSE06 was 0.58 eV off on average (28% of the gap). That failed our check, as it did no better between like cases than predicting no change. On Si its +1/0 levels were on average 0.31 eV too low (28%), and its 0/−1 levels 0.13 eV too high (12%). On SiC those of a C adatom over a second-layer C, which may not be the measured centre, were 2.01 eV too high (62%). Against 46 measured levels of main-group defects in bulk crystals, placed in the middle of such stacks' channels, HSE06 gave a value for 43, and was 0.13 eV off on average (7% of the gap). That missed our marks, but beat predicting no change between like cases. Against 24 measured levels of transition metals placed likewise, HSE06 was 0.18 eV off on average (13% of the gap). That passed our check. Against 9 measured levels in insulators, which are less surely assigned, HSE06 gave a value for 7, and was 0.54 eV off on average (8% of the insulator's calculated gap), mostly too low. That missed our marks, but beat predicting no change between like cases. Against 36 measured valence offsets at insulators, HSE06 was 0.73 eV off on average (36% of their size), mostly too low. That missed our marks, but beat predicting no change between like cases. HSE06's isotropic hyperfine couplings were a median of 22% from 9 measured ones. That missed our marks, but beat predicting no change between like cases. For amorphous SiO₂ on amorphous InGaZnO₄, the HSE06 barrier for holes from amorphous InGaZnO₄ into amorphous SiO₂, as a mean over its interfaces, is 0.81 eV (51%) under one laboratory's measurement."], "members": [{"member": "at a depth of -0.8 Å (O176, which was bonded to one Ga, one In and one Si)", "note": "At mid-gap HSE06 has the charge +2 when bare, and +1 with the passivant. Bare: In charge +2 the atoms ended in different forms in HSE06 and r²SCAN, so part of their difference is one of structure.", "HSE06": 1.96, "HISS": 1.81, "r²SCAN": 2.66}, {"member": "at a depth of 0.3 Å (O207, which was bonded to one In, one Si and one Zn)", "note": "At mid-gap HSE06 has the charge +2 when bare, and +1 with the passivant. Bare: In r²SCAN charge +2 lies 1.06 eV lower, by its relaxation alone, once the defect has moved to a site nearby, which isn't counted here.", "HSE06": 1.76, "HISS": 1.69, "r²SCAN": 2.53}, {"member": "at a depth of 1.6 Å (O105, which was bonded to two Si and one Zn)", "note": "At mid-gap HSE06 has the charge +2 when bare, and +1 with the passivant. Bare: In r²SCAN charge +1 lies 1.33 eV lower, by its relaxation alone, once the defect has moved to a site nearby, which isn't counted here. With the passivant: In HSE06's charge +1 the stack has rebonded well beyond the defect, and an atom over 5 Å away has moved by over 1 Å. Its energy and levels include that rearrangement."}, {"member": "at a depth of 5.6 Å (O238, which was bonded to two Si)", "note": "At mid-gap HSE06 has the charge +2 when bare, and +1 with the passivant. ", "HSE06": 3.0}]}, {"quantity": "the energy that passivation takes up, in eV, with atoms exchanged with their elements and the Fermi level at mid-gap in amorphous InGaZnO₄", "methods_and_checks": ["Plane-wave PAW DFT, with waves that fade out about a cutoff of 510 eV and end at 561, the one k-point (¼, ¼, ¼) and 0.01 eV of Gaussian smearing. The meta-GGA r²SCAN and the screened hybrid HSE06 each relaxed all the atoms, at a fixed lattice. The learned potential PET-MAD proposed the forms. Each defect is in its lowest held charge, and a group such as OH is whole unless a note says otherwise. A layer's band edges are calculated apart, in the same functional on a k-mesh, and lined up by the potential at its inner atoms. They are the bulk material's, and lack a thin layer's confinement, though a monolayer's are those of the lone sheet. A crystal's have r²SCAN's shift from spin–orbit coupling, which nothing else has, and a glass's lie in the tails of its bands. Against 10 measured activation energies of H₂'s reaction with dangling bonds and of the H's loss, with zero-point terms, HSE06 was 0.35 eV off on average (16% of their size). That missed our marks, but beat predicting no change between like cases. The others' mean misses were: HISS 0.36 eV (17%), r²SCAN 0.39 eV (18%). At the Si and Ge of a channel, its barriers counted from H₂ in the gas were on average 0.33 eV too low (21%), and its energies to free an H atom 0.48 eV too high (18%). Some of the measured barriers count from H₂ dissolved in the oxide, which could move that first error by 0.1 eV (6%) either way. Those are all in Si, SiGe, SiC or SiO₂, and no other material's, passivant's or step's energy was checked. r²SCAN's anharmonic X–H stretches were on average 2.6% from 12 measured ones, some of them on free surfaces. That failed our check, as it did no better between like cases than predicting no change. Against 10 measured levels of dangling bonds at Si and SiC under SiO₂, HSE06 was 0.58 eV off on average (28% of the gap). That failed our check, as it did no better between like cases than predicting no change. On Si its +1/0 levels were on average 0.31 eV too low (28%), and its 0/−1 levels 0.13 eV too high (12%). On SiC those of a C adatom over a second-layer C, which may not be the measured centre, were 2.01 eV too high (62%). Against 46 measured levels of main-group defects in bulk crystals, placed in the middle of such stacks' channels, HSE06 gave a value for 43, and was 0.13 eV off on average (7% of the gap). That missed our marks, but beat predicting no change between like cases. Against 24 measured levels of transition metals placed likewise, HSE06 was 0.18 eV off on average (13% of the gap). That passed our check. Against 9 measured levels in insulators, which are less surely assigned, HSE06 gave a value for 7, and was 0.54 eV off on average (8% of the insulator's calculated gap), mostly too low. That missed our marks, but beat predicting no change between like cases. Against 36 measured valence offsets at insulators, HSE06 was 0.73 eV off on average (36% of their size), mostly too low. That missed our marks, but beat predicting no change between like cases. HSE06's isotropic hyperfine couplings were a median of 22% from 9 measured ones. That missed our marks, but beat predicting no change between like cases. For amorphous SiO₂ on amorphous InGaZnO₄, the HSE06 barrier for holes from amorphous InGaZnO₄ into amorphous SiO₂, as a mean over its interfaces, is 0.81 eV (51%) under one laboratory's measurement."], "members": [{"member": "at a depth of -0.8 Å (O176, which was bonded to one Ga, one In and one Si)", "note": "At mid-gap HSE06 has the charge +2 when bare, and +1 with the passivant. Bare: In charge +2 the atoms ended in different forms in HSE06 and r²SCAN, so part of their difference is one of structure.", "HSE06": -0.66, "HISS": -0.6, "r²SCAN": -1.36}, {"member": "at a depth of 0.3 Å (O207, which was bonded to one In, one Si and one Zn)", "note": "At mid-gap HSE06 has the charge +2 when bare, and +1 with the passivant. Bare: In r²SCAN charge +2 lies 1.06 eV lower, by its relaxation alone, once the defect has moved to a site nearby, which isn't counted here."}, {"member": "at a depth of 1.6 Å (O105, which was bonded to two Si and one Zn)", "note": "At mid-gap HSE06 has the charge +2 when bare, and +1 with the passivant. Bare: In r²SCAN charge +1 lies 1.33 eV lower, by its relaxation alone, once the defect has moved to a site nearby, which isn't counted here. With the passivant: In HSE06's charge +1 the stack has rebonded well beyond the defect, and an atom over 5 Å away has moved by over 1 Å. Its energy and levels include that rearrangement.", "HISS": -1.0}, {"member": "at a depth of 5.6 Å (O238, which was bonded to two Si)", "note": "At mid-gap HSE06 has the charge +2 when bare, and +1 with the passivant. "}]}]}